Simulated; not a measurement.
{"formula": "C15H14N2O6", "space_group": "P-1", "property": "relaxed structure and formation energy", "method": {"name": "r²SCAN+rVV10", "program": "dft", "known_error": "On molecular and organic crystals with hydrogen in our tests, none with a Hubbard U, it put 14 formation energies 0.1 eV per atom below their measured enthalpies, and made volumes 5% too small, on average. Its competing phases and elements may have used any of our builds. Put on one zero, their energies agreed within 0.13 meV per atom in nine of ten, but about one magnetic run in fifty ended in another state."}, "notes": ["The hull is built from a list of measured and predicted phases of these elements, in the same method. Most of those were relaxed by a learned potential and then loosely by DFT, which in a few left the potential's cell as it was.", "The formation energy leaves out zero-point energy, which matters with so much hydrogen.", "The cohesive energy is relative to free atoms, and not to free molecules.", "An organic compound can lie far above the hull and still keep, since its bonds change only over high barriers.", "The groups are judged by their atoms' distances, and leave out bonds to metals.", "A label such as C1 counts that element's sites, in the structure's order.", "The formation energy is relative to graphite, H₂ molecules, O₂ molecules and N₂ molecules.", "Our list of phases has no other structure of this formula, so none was compared.", "In a crystal of molecules, the gap in r²SCAN+rVV10 was typically 35 to 45% narrower than by G₀W₀ in our tests."], "values": {"formation_energy_eV_per_atom": -0.278, "energy_above_hull_meV_per_atom": 288, "cohesive_energy_eV_per_atom": 5.01, "band_gap_eV": 2.13, "gap_is_direct": true, "least_direct_gap_eV": 2.13, "density_g_per_cm3": 1.64, "volume_Å3_per_atom": 8.7, "magnetic_order": "none", "covalent_groups_of_non_metals_per_formula_unit": {"C15H14N2O6": 1}, "dimensions_of_bonding": 0, "is_polar": false, "nearest_neighbours_Å": {"H–O": 0.97, "C–H": 1.08, "C–O": 1.23, "O–N": 1.23, "C–N": 1.37, "C–C": 1.38}, "neighbours": {"C1 and C5": "2 C at 1.38 to 1.40 Å and 1 N at 1.40 to 1.46 Å", "C2, C3, C7 and C9": "1 H at 1.08 Å and 2 C at 1.38 to 1.40 Å (C–C–C 117 to 121°)", "C4": "2 O at 1.23 and 1.31 Å (124° apart) and 1 C at 1.50 Å", "C6": "1 O at 1.23 Å, 1 N at 1.37 Å and 1 C at 1.51 Å", "C8": "2 H at 1.09 Å (108° apart) and 2 C at 1.53 and 1.54 Å (C–C–C 95°)", "C10, C11, C12 and C13": "1 H at 1.09 Å and 3 C at 1.50 to 1.58 Å", "C14": "1 H at 1.09 Å, 1 O at 1.42 Å and 2 C at 1.54 and 1.56 Å", "C15": "1 H at 1.09 Å, 1 N at 1.47 Å and 2 C at 1.55 and 1.56 Å", "H1, H2, H4, H6, H7, H8, H9, H10, H11, H12, H13 and H14": "1 C at 1.08 to 1.09 Å", "H3": "1 O at 1.01 Å, facing 1 O at 1.59 Å (O–H···O 174°)", "H5": "1 O at 0.97 Å, facing 1 O at 1.87 Å (O–H···O 171°)", "O1 and O3": "1 C at 1.23 Å", "O2 and O5": "1 H at 0.97 to 1.01 Å and 1 C at 1.31 to 1.42 Å", "O4 and O6": "1 N at 1.23 Å", "N1": "2 O at 1.23 Å (124° apart) and 1 C at 1.46 Å", "N2": "3 C (1 at 1.37, 1 at 1.40 and 1 at 1.47 Å)"}, "lowest_mixture_of_other_formulas": [{"formula": "(NH4)2CO3·H2O", "space_group": "Pnma", "share_of_atoms": 0.46, "formation_energy_eV_per_atom": -0.855, "structure_is_from": "OQMD"}, {"formula": "C", "share_of_atoms": 0.378}, {"formula": "H2O", "space_group": "R-3", "share_of_atoms": 0.162, "formation_energy_eV_per_atom": -1.067, "structure_is_from": "the Materials Project"}], "energy_above_that_mixture_meV_per_atom": 288}, "structure": {"cell": {"a": 7.126, "b": 8.954, "c": 10.992, "alpha": 73.4, "beta": 80, "gamma": 74.29}, "sites": [["C", "2i", 0.0131, 0.2152, 0.3863], ["C", "2i", 0.0684, 0.7107, 0.5159], ["C", "2i", 0.0751, 0.881, 0.653], ["C", "2i", 0.2317, 0.8391, 0.0357], ["C", "2i", 0.2491, 0.7352, 0.4526], ["C", "2i", 0.2481, 0.6178, 0.2756], ["C", "2i", 0.2545, 0.9041, 0.5889], ["C", "2i", 0.2617, 0.4069, 0.8864], ["C", "2i", 0.3407, 0.8332, 0.4893], ["C", "2i", 0.3973, 0.2386, 0.9234], ["C", "2i", 0.4002, 0.5677, 0.1718], ["C", "2i", 0.4019, 0.471, 0.774], ["C", "2i", 0.4204, 0.7145, 0.0542], ["C", "2i", 0.4275, 0.187, 0.7976], ["C", "2i", 0.4529, 0.3444, 0.6955], ["H", "2i", -0.0071, 0.6367, 0.4904], ["H", "2i", 0.0042, 0.9374, 0.7292], ["H", "2i", 0.0053, 0.9071, 0.9453], ["H", "2i", 0.1221, 0.4074, 0.8582], ["H", "2i", 0.1527, 0.219, 0.7658], ["H", "2i", 0.2318, 0.4717, 0.9608], ["H", "2i", 0.3262, 0.9782, 0.6184], ["H", "2i", 0.345, 0.1528, 1.0052], ["H", "2i", 0.3571, 0.5942, 0.7187], ["H", "2i", 0.3655, 0.4717, 0.1443], ["H", "2i", 0.3626, 0.3722, 0.6176], ["H", "2i", 0.4431, 0.9104, 0.2073], ["H", "2i", 0.4576, 0.6696, 0.9686], ["H", "2i", 0.4811, 0.8522, 0.4408], ["O", "2i", 0.0723, 0.6241, 0.2845], ["O", "2i", 0.1264, 0.8164, 0.959], ["O", "2i", 0.1789, 0.9482, 0.0905], ["O", "2i", 0.2583, 0.2082, 0.2191], ["O", "2i", 0.2682, 0.1312, 0.7806], ["O", "2i", 0.3036, 0.2856, 0.379], ["N", "2i", 0.2045, 0.2383, 0.3236], ["N", "2i", 0.3411, 0.661, 0.3546]], "relaxed_in": "r²SCAN+rVV10", "before_relaxation": {"source": "a measured one from the Crystallography Open Database", "space_group": "P-1", "cell": {"a": 7.219, "b": 9.064, "c": 11.063, "alpha": 74, "beta": 80.03, "gamma": 73.38}, "sites": [["C", "2i", 0.0114, 0.2163, 0.3852], ["C", "2i", 0.07, 0.7111, 0.5171], ["C", "2i", 0.0723, 0.8786, 0.6547], ["C", "2i", 0.2344, 0.8398, 0.0375], ["C", "2i", 0.2473, 0.7365, 0.4543], ["C", "2i", 0.2488, 0.622, 0.2762], ["C", "2i", 0.2488, 0.9022, 0.5911], ["C", "2i", 0.2636, 0.4076, 0.8818], ["C", "2i", 0.3355, 0.833, 0.4916], ["C", "2i", 0.3989, 0.241, 0.9185], ["C", "2i", 0.4009, 0.571, 0.1733], ["C", "2i", 0.4034, 0.4691, 0.7716], ["C", "2i", 0.4221, 0.7143, 0.0575], ["C", "2i", 0.4321, 0.189, 0.7938], ["C", "2i", 0.4558, 0.3433, 0.6936], ["H", "2i", 0.008, 0.6459, 0.4941], ["H", "2i", 0.01, 0.927, 0.7214], ["H", "2i", 0.027, 0.89, 0.9542], ["H", "2i", 0.141, 0.4068, 0.855], ["H", "2i", 0.172, 0.214, 0.76], ["H", "2i", 0.236, 0.4656, 0.9507], ["H", "2i", 0.309, 0.9677, 0.6161], ["H", "2i", 0.354, 0.1676, 0.9879], ["H", "2i", 0.365, 0.5756, 0.724], ["H", "2i", 0.371, 0.4847, 0.1488], ["H", "2i", 0.375, 0.3709, 0.6227], ["H", "2i", 0.452, 0.8952, 0.2145], ["H", "2i", 0.454, 0.6734, 0.9828], ["H", "2i", 0.462, 0.8488, 0.4468], ["O", "2i", 0.0756, 0.6287, 0.2847], ["O", "2i", 0.1299, 0.8127, 0.964], ["O", "2i", 0.1829, 0.9512, 0.0868], ["O", "2i", 0.2495, 0.2165, 0.2162], ["O", "2i", 0.2755, 0.134, 0.7754], ["O", "2i", 0.299, 0.2846, 0.3775], ["N", "2i", 0.2, 0.2412, 0.3217], ["N", "2i", 0.3402, 0.6637, 0.3554]]}}, "measured": ["Measured at 100 K: a = 7.219 Å, b = 9.064 Å, c = 11.063 Å, α = 74.00°, β = 80.03° and γ = 73.38° (Petrova et al., Organic & biomolecular chemistry, 2010; COD 7153256). The relaxed volume is 3.0% smaller. In the measured cell, the relaxed fractional coordinates put every atom but H within 0.09 Å of its measured place, and every H within 0.22 Å. A measured place of H is often rough, above all where it was found with X-rays, which hardly see H and put it too near the atom that it is bonded to."], "notes_on_the_results": {"notes": ["DFT reaches this structure both by itself and after a learned potential has taken the relaxation's first steps. No distortion of lower symmetry was looked for, except any that an order of spins or orbitals brings, so the crystal may be unstable against one.", "The strongest bonds, judged by their lengths, form separate C₁₅H₁₄O₆N₂ groups, and the shortest contact between those is H–O at 1.59 Å. Between atoms other than H it is O–O at 2.60 Å.", "No moments survive from a start with parallel spins.", "The band gap is direct, at the zone-boundary point k = (0, 0.5, 0). The conduction bands are as low at the zone-boundary point k = (0, 0.5, 0.5), to within 0.01 eV. Here k is in the reciprocal axes of the conventional cell."]}, "run_times": {"relaxation_and_ground_state": ["The learned potential PET-MAD, first guess at the structure, which DFT may not use (74 atoms): 38 s on 4 vCPUs (AMD EPYC).", "r²SCAN+rVV10 single point, 2 runs (74 atoms, spin-polarised): 14 s (18 k-points) and 21 s (12 k-points) on 16 vCPUs (Intel Xeon).", "r²SCAN+rVV10 relaxation, 4 runs (74 atoms): from 11 s (18 k-points, 2 steps) to 27 s (72 k-points, 2 steps) on 16 vCPUs, summing to 86 s.", "r²SCAN+rVV10 single point with band energies, 3 runs (74 atoms, 18 k-points): from 22 s (bands at 45 k-points) to 46 s (bands at 95 k-points) on 16 vCPUs (Intel Xeon), summing to 92 s.", "Together these used 59 vCPU-minutes."]}}